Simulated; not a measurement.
{"pair": "Ca–I", "atomic_numbers": [20, 53], "series": ["Short-range repulsion between Ca and another atom", "Short-range repulsion between I and another atom"], "about": "The energy of two neutral atoms as they're pushed together, over that of the separate atoms in the same method. It sets how an ion scatters and slows in plasma etching, sputtering and implantation. Each value is that of the lowest electronic state found with the nuclei at rest. A real collision can be too fast to stay in that state, and can eject electrons, and in a solid the neighbours change the last few eV.", "method": "All-electron calculations in PySCF, spin-unrestricted, with scalar relativity (spin-free X2C), Gaussian nuclei, density fitting and no spin–orbit coupling. The basis is Dyall's uncontracted all-electron triple-zeta one, to which we added even-tempered diffuse functions, and d and f functions in its gaps. It has no counterpoise correction. Of the functionals, r²SCAN is the main one, and only ωB97M-V has a term for dispersion.", "search": "At each distance r²SCAN searched the spins and the numbers of filled σ, π, δ and φ orbitals, in the like double-zeta basis, with real orbitals and the symmetry C2v. It moved one electron at a time, tried the neighbouring distances' configurations and orbitals, and tried opposite spins on the two atoms. The other methods ranked up to twelve of its configurations within 2 eV of its lowest, in that basis. Its own lowest few and each of theirs were then run in the triple-zeta basis, where each method gives its lowest. They all start from r²SCAN's orbitals, so they can miss a state that it puts higher or lacks, as where Hartree–Fock would part the two spins further, or slide into another of the same symmetry. No solution's stability was tested, so one may be a saddle point, and too high. For each free atom, up to eight within 2 eV were run in every method. A d-block atom was also run from every high-spin filling of its s and d orbitals, and of their hybrids. Under about 100 eV, Hartree–Fock then made a like search of its own for the pair, and gives the lower of its two results. MP2 and CCSD(T) weren't run on that search's states.", "correlated_methods": "CCSD(T) is unrestricted MP2 in the triple-zeta basis, plus the difference between CCSD(T) and MP2 in the double-zeta one, without its highest empty orbitals. For the pair it's the lowest over the configurations that are lowest in r²SCAN, ωB97M-V or MP2. A run with an amplitude over 0.6 has broken down, and isn't counted, for the pair or for an atom. CCSD(T) also needs the same Hartree–Fock determinant in both bases. So under 100 eV it isn't given where a jump in the difference between their MP2 correlation energies suggests otherwise, as at about 0.2% of points. MP2 and CCSD(T) correlate the outer 35 of the 73 electrons, and are given only at distances where a gap still lies between those and the rest. In MP2 tests of four heavy pairs that freeze shallow shells, that raised the repulsion by up to 4% at 20 to 110 eV, and by up to 16% at a few eV.", "formulas": "ZBL, Kr–C and Molière aren't calculations of this pair. They're the general screened Coulomb formulas that simulators of sputtering and implantation use, with the last two on Firsov's screening length, as in SDTrimSP's manual (Mutzke et al., report IPP 2019-02).", "numerical_checks": "A sample of 89 pairs was searched again, about twice as widely. Atoms with open d shells are the hardest to search, and there is one such atom in 39 of those pairs, and two in 14. Of the sample's 1845 distances, the second search was over 0.05 eV lower at 5 (at worst by 0.08 eV, for Mg–La at 2.2 Å, or 4% of its energy of 2.11 eV), and the first at 4 (at worst by 0.12 eV, for Br–Zr at 2 Å, or 7.1% of its energy of -1.67 eV). At 24 test geometries of 12 pairs, a much finer grid, exact integrals on the same density, and dropping fewer nearly dependent functions each moved r²SCAN's repulsion by at most 0.004 eV, and at most 0.7%.", "lab_check": "This sort of pair hasn't been checked against measurements, which we have only for pairs of noble gases. Pairs of noble gases missed our check against 26 curves of 14 pairs, which were fitted to the scattering of fast beams between 1954 and 1974, and mostly come from one review (Leonas, Sov. Phys. Usp. 15, 266 (1973)). At the middles of those curves, from 0.4 to 78 eV, r²SCAN's closest approach is off by a mean 5.4% (the mark was 5%, the signed mean is +3.7% and the worst 13%), CCSD(T)'s by 5.4% and the ZBL formula's by 9.7%. In its changes between pairs, of a mean 0.61 Å, r²SCAN is off by 21% (the mark was a third), with the right sign in 219 of the 222 over 0.1 Å.", "free_atoms_in_r²SCAN": {"Ca": {"spin": 0, "highest_filled_level_eV": -3.83}, "I": {"spin": 1, "highest_filled_level_eV": -7.0}}, "energies_eV": [{"distance_Å": 0.25, "r²SCAN": 10839.0, "LDA": 10811.9, "PBE0": 10834.3, "ωB97M-V": 10840.8, "Hartree–Fock": 10860.4, "MP2": 10850.7, "ZBL": 10857.3, "Kr–C": 10513.2, "Molière": 10567.6}, {"distance_Å": 0.3, "r²SCAN": 7054.2, "LDA": 7034.0, "PBE0": 7050.8, "ωB97M-V": 7056.0, "Hartree–Fock": 7069.0, "MP2": 7062.2, "CCSD(T)": 7063.4, "ZBL": 7021.7, "Kr–C": 6830.2, "Molière": 7124.2}, {"distance_Å": 0.35, "r²SCAN": 4760.4, "LDA": 4743.5, "PBE0": 4757.8, "ωB97M-V": 4761.9, "Hartree–Fock": 4772.8, "MP2": 4766.0, "CCSD(T)": 4767.0, "ZBL": 4741.3, "Kr–C": 4622.2, "Molière": 5025.2}, {"distance_Å": 0.4, "r²SCAN": 3348.0, "LDA": 3333.0, "PBE0": 3346.2, "ωB97M-V": 3349.8, "Hartree–Fock": 3360.7, "MP2": 3353.8, "CCSD(T)": 3354.9, "ZBL": 3311.3, "Kr–C": 3227.2, "Molière": 3658.8}, {"distance_Å": 0.45, "r²SCAN": 2440.0, "LDA": 2426.6, "PBE0": 2438.8, "ωB97M-V": 2442.2, "Hartree–Fock": 2453.7, "MP2": 2446.1, "CCSD(T)": 2447.3, "ZBL": 2376.0, "Kr–C": 2310.6, "Molière": 2725.2}, {"distance_Å": 0.5, "r²SCAN": 1828.8, "LDA": 1817.0, "PBE0": 1827.9, "ωB97M-V": 1830.8, "Hartree–Fock": 1842.1, "MP2": 1834.5, "CCSD(T)": 1835.7, "ZBL": 1743.1, "Kr–C": 1689.1, "Molière": 2064.2}, {"distance_Å": 0.6, "r²SCAN": 1044.5, "LDA": 1035.5, "PBE0": 1043.9, "ωB97M-V": 1046.4, "Hartree–Fock": 1055.7, "MP2": 1048.9, "CCSD(T)": 1050.0, "ZBL": 988.1, "Kr–C": 949.2, "Molière": 1227.0}, {"distance_Å": 0.7, "r²SCAN": 624.8, "LDA": 618.0, "PBE0": 624.7, "ωB97M-V": 626.8, "Hartree–Fock": 634.7, "MP2": 628.3, "CCSD(T)": 629.4, "ZBL": 590.2, "Kr–C": 562.0, "Molière": 753.4}, {"distance_Å": 0.8, "r²SCAN": 400.8, "LDA": 395.6, "PBE0": 400.9, "ωB97M-V": 402.7, "Hartree–Fock": 409.6, "MP2": 403.4, "CCSD(T)": 404.6, "ZBL": 366.5, "Kr–C": 346.0, "Molière": 473.0}, {"distance_Å": 0.9, "r²SCAN": 269.2, "LDA": 264.8, "PBE0": 269.4, "ωB97M-V": 270.9, "Hartree–Fock": 277.4, "MP2": 271.3, "CCSD(T)": 272.4, "ZBL": 234.5, "Kr–C": 219.3, "Molière": 301.9}, {"distance_Å": 1.0, "r²SCAN": 185.8, "LDA": 181.9, "PBE0": 185.9, "ωB97M-V": 187.3, "Hartree–Fock": 193.4, "MP2": 187.5, "CCSD(T)": 188.6, "ZBL": 153.8, "Kr–C": 142.1, "Molière": 195.1}, {"distance_Å": 1.1, "r²SCAN": 128.6, "LDA": 125.3, "PBE0": 128.8, "ωB97M-V": 130.3, "Hartree–Fock": 135.1, "MP2": 130.2, "CCSD(T)": 131.1, "ZBL": 103.1, "Kr–C": 93.67, "Molière": 127.4}, {"distance_Å": 1.2, "r²SCAN": 88.46, "LDA": 85.73, "PBE0": 88.82, "ωB97M-V": 90.16, "Hartree–Fock": 94.59, "MP2": 89.95, "CCSD(T)": 90.79, "ZBL": 70.36, "Kr–C": 62.55, "Molière": 83.86}, {"distance_Å": 1.3, "r²SCAN": 61.68, "LDA": 59.13, "PBE0": 61.98, "ωB97M-V": 62.91, "Hartree–Fock": 67.11, "MP2": 62.73, "CCSD(T)": 63.42, "ZBL": 48.85, "Kr–C": 42.19, "Molière": 55.59}, {"distance_Å": 1.4, "r²SCAN": 43.46, "LDA": 41.34, "PBE0": 43.8, "ωB97M-V": 44.64, "Hartree–Fock": 48.41, "MP2": 44.44, "CCSD(T)": 45.09, "ZBL": 34.45, "Kr–C": 28.7, "Molière": 37.08}, {"distance_Å": 1.5, "r²SCAN": 30.63, "LDA": 28.61, "PBE0": 30.79, "ωB97M-V": 31.5, "Hartree–Fock": 34.8, "MP2": 31.35, "CCSD(T)": 31.92, "ZBL": 24.64, "Kr–C": 19.65, "Molière": 24.85}, {"distance_Å": 1.6, "r²SCAN": 21.21, "LDA": 19.48, "PBE0": 21.41, "ωB97M-V": 22.08, "Hartree–Fock": 25.06, "MP2": 21.93, "CCSD(T)": 22.49, "ZBL": 17.85, "Kr–C": 13.53, "Molière": 16.73}, {"distance_Å": 1.8, "r²SCAN": 9.13, "LDA": 7.879, "PBE0": 9.383, "ωB97M-V": 10.0, "Hartree–Fock": 12.21, "MP2": 9.786, "CCSD(T)": 10.35, "ZBL": 9.707, "Kr–C": 6.494, "Molière": 7.673}, {"distance_Å": 2.0, "r²SCAN": 2.551, "LDA": 1.681, "PBE0": 2.819, "ωB97M-V": 3.328, "Hartree–Fock": 4.79, "MP2": 3.149, "CCSD(T)": 3.603, "ZBL": 5.489, "Kr–C": 3.161, "Molière": 3.562}, {"distance_Å": 2.2, "r²SCAN": -0.924, "LDA": -1.501, "PBE0": -0.649, "ωB97M-V": -0.232, "Hartree–Fock": 0.721, "MP2": -0.417, "CCSD(T)": -0.03, "ZBL": 3.203, "Kr–C": 1.555, "Molière": 1.67}, {"distance_Å": 2.4, "r²SCAN": -2.639, "LDA": -3.005, "PBE0": -2.36, "ωB97M-V": -2.0, "Hartree–Fock": -1.386, "MP2": -2.196, "CCSD(T)": -1.855, "ZBL": 1.916, "Kr–C": 0.772, "Molière": 0.79}], "closest_approach": {"about": "The turning point of a head-on collision with that energy in the centre-of-mass frame, by interpolating each method's energies.", "values": [{"energy_eV": 1, "distance_Å": {"r²SCAN": 2.073, "LDA": 2.033, "PBE0": 2.088, "ωB97M-V": 2.114, "Hartree–Fock": 2.181, "MP2": 2.104, "CCSD(T)": 2.128, "ZBL": 2.664, "Kr–C": 2.326, "Molière": 2.337}, "formulas'_errors_in_%_of_r²SCAN's_distance": {"ZBL": 28.5, "Kr–C": 12.2, "Molière": 12.7}, "of_the_methods_but_Hartree–Fock": {"spread_in_%_of_r²SCAN's_distance": 4.6, "against_ZBL": "all stop the atoms closer together"}}, {"energy_eV": 3, "distance_Å": {"r²SCAN": 1.981, "LDA": 1.945, "PBE0": 1.992, "ωB97M-V": 2.014, "Hartree–Fock": 2.073, "MP2": 2.006, "CCSD(T)": 2.026, "ZBL": 2.225, "Kr–C": 2.015, "Molière": 2.045}, "formulas'_errors_in_%_of_r²SCAN's_distance": {"ZBL": 12.3, "Kr–C": 1.7, "Molière": 3.2}, "of_the_methods_but_Hartree–Fock": {"spread_in_%_of_r²SCAN's_distance": 4.1, "against_ZBL": "all stop the atoms closer together"}}, {"energy_eV": 10, "distance_Å": {"r²SCAN": 1.781, "LDA": 1.753, "PBE0": 1.786, "ωB97M-V": 1.8, "Hartree–Fock": 1.849, "MP2": 1.795, "CCSD(T)": 1.808, "ZBL": 1.79, "Kr–C": 1.682, "Molière": 1.732}, "formulas'_errors_in_%_of_r²SCAN's_distance": {"ZBL": 0.5, "Kr–C": -5.6, "Molière": -2.8}, "of_the_methods_but_Hartree–Fock": {"spread_in_%_of_r²SCAN's_distance": 3.1, "against_ZBL": "they disagree on the sign"}}, {"energy_eV": 30, "distance_Å": {"r²SCAN": 1.506, "LDA": 1.487, "PBE0": 1.507, "ωB97M-V": 1.514, "Hartree–Fock": 1.546, "MP2": 1.513, "CCSD(T)": 1.518, "ZBL": 1.441, "Kr–C": 1.388, "Molière": 1.453}, "formulas'_errors_in_%_of_r²SCAN's_distance": {"ZBL": -4.3, "Kr–C": -7.8, "Molière": -3.5}, "of_the_methods_but_Hartree–Fock": {"spread_in_%_of_r²SCAN's_distance": 2.0, "against_ZBL": "all stop the atoms farther apart"}}, {"energy_eV": 100, "distance_Å": {"r²SCAN": 1.167, "LDA": 1.159, "PBE0": 1.168, "ωB97M-V": 1.172, "Hartree–Fock": 1.184, "MP2": 1.171, "CCSD(T)": 1.174, "ZBL": 1.108, "Kr–C": 1.084, "Molière": 1.158}, "formulas'_errors_in_%_of_r²SCAN's_distance": {"ZBL": -5.1, "Kr–C": -7.1, "Molière": -0.8}, "of_the_methods_but_Hartree–Fock": {"spread_in_%_of_r²SCAN's_distance": 1.2, "against_ZBL": "all stop the atoms farther apart"}}, {"energy_eV": 300, "distance_Å": {"r²SCAN": 0.872, "LDA": 0.868, "PBE0": 0.872, "ωB97M-V": 0.873, "Hartree–Fock": 0.879, "MP2": 0.874, "CCSD(T)": 0.875, "ZBL": 0.844, "Kr–C": 0.831, "Molière": 0.901}, "formulas'_errors_in_%_of_r²SCAN's_distance": {"ZBL": -3.2, "Kr–C": -4.7, "Molière": 3.4}, "of_the_methods_but_Hartree–Fock": {"spread_in_%_of_r²SCAN's_distance": 0.8, "against_ZBL": "all stop the atoms farther apart"}}, {"energy_eV": 1000, "distance_Å": {"r²SCAN": 0.608, "LDA": 0.607, "PBE0": 0.608, "ωB97M-V": 0.609, "Hartree–Fock": 0.61, "MP2": 0.609, "CCSD(T)": 0.609, "ZBL": 0.598, "Kr–C": 0.591, "Molière": 0.641}, "formulas'_errors_in_%_of_r²SCAN's_distance": {"ZBL": -1.7, "Kr–C": -2.9, "Molière": 5.4}, "of_the_methods_but_Hartree–Fock": {"spread_in_%_of_r²SCAN's_distance": 0.4, "against_ZBL": "all stop the atoms farther apart"}}, {"energy_eV": 3000, "distance_Å": {"r²SCAN": 0.4168, "LDA": 0.416, "PBE0": 0.4167, "ωB97M-V": 0.4169, "Hartree–Fock": 0.4175, "MP2": 0.4171, "CCSD(T)": 0.4172, "ZBL": 0.4145, "Kr–C": 0.4106, "Molière": 0.4333}, "formulas'_errors_in_%_of_r²SCAN's_distance": {"ZBL": -0.6, "Kr–C": -1.5, "Molière": 4.0}, "of_the_methods_but_Hartree–Fock": {"spread_in_%_of_r²SCAN's_distance": 0.3, "against_ZBL": "all stop the atoms farther apart"}}]}, "momentum_transfer_cross_section": {"about": "The classical scattering integral of 1 − cos θ over the impact area, at that energy in the centre-of-mass frame, by our own quadrature. A calculated curve counts only where it's positive, so the pair's attraction is left out. The nuclear stopping is the energy that the moving atom loses to one at rest, integrated over the impact area, and so is that area times half its loss in a head-on collision. It's for the elements' mean masses, and leaves out electronic stopping.", "values": [{"energy_eV": 100, "area_Å²": {"r²SCAN": 5.09, "LDA": 5.01, "PBE0": 5.1, "ωB97M-V": 5.14, "Hartree–Fock": 5.29, "MP2": 5.13, "CCSD(T)": 5.15, "ZBL": 4.52, "Kr–C": 4.31, "Molière": 4.84}, "formulas'_errors_in_%_of_r²SCAN's_area": {"ZBL": -11.2, "Kr–C": -15.5, "Molière": -5.0}, "nuclear_stopping": {"Ca on I": {"energy_in_the_laboratory_eV": 132, "eV_Å²": {"r²SCAN": 245.0, "ZBL": 217.0}}, "I on Ca": {"energy_in_the_laboratory_eV": 417, "eV_Å²": {"r²SCAN": 774.0, "ZBL": 687.0}}}}, {"energy_eV": 300, "area_Å²": {"r²SCAN": 2.98, "LDA": 2.95, "PBE0": 2.98, "ωB97M-V": 2.99, "Hartree–Fock": 3.04, "MP2": 2.99, "CCSD(T)": 3.0, "ZBL": 2.7, "Kr–C": 2.61, "Molière": 3.04}, "formulas'_errors_in_%_of_r²SCAN's_area": {"ZBL": -9.4, "Kr–C": -12.3, "Molière": 2.2}, "nuclear_stopping": {"Ca on I": {"energy_in_the_laboratory_eV": 395, "eV_Å²": {"r²SCAN": 429.0, "ZBL": 389.0}}, "I on Ca": {"energy_in_the_laboratory_eV": 1250, "eV_Å²": {"r²SCAN": 1360.0, "ZBL": 1230.0}}}}, {"energy_eV": 1000, "area_Å²": {"r²SCAN": 1.47, "LDA": 1.46, "PBE0": 1.47, "ωB97M-V": 1.47, "Hartree–Fock": 1.48, "MP2": 1.47, "CCSD(T)": 1.48, "ZBL": 1.41, "Kr–C": 1.37, "Molière": 1.63}, "formulas'_errors_in_%_of_r²SCAN's_area": {"ZBL": -4.1, "Kr–C": -6.6, "Molière": 10.9}, "nuclear_stopping": {"Ca on I": {"energy_in_the_laboratory_eV": 1316, "eV_Å²": {"r²SCAN": 706.0, "ZBL": 677.0}}, "I on Ca": {"energy_in_the_laboratory_eV": 4166, "eV_Å²": {"r²SCAN": 2230.0, "ZBL": 2140.0}}}}, {"energy_eV": 3000, "area_Å²": {"r²SCAN": 0.728, "LDA": 0.725, "PBE0": 0.728, "ωB97M-V": 0.729, "Hartree–Fock": 0.732, "MP2": 0.73, "CCSD(T)": 0.73, "ZBL": 0.709, "Kr–C": 0.695, "Molière": 0.801}, "formulas'_errors_in_%_of_r²SCAN's_area": {"ZBL": -2.6, "Kr–C": -4.6, "Molière": 10.0}, "nuclear_stopping": {"Ca on I": {"energy_in_the_laboratory_eV": 3947, "eV_Å²": {"r²SCAN": 1050.0, "ZBL": 1020.0}}, "I on Ca": {"energy_in_the_laboratory_eV": 12499, "eV_Å²": {"r²SCAN": 3320.0, "ZBL": 3230.0}}}}]}, "electronic_states": {"about": "In r²SCAN. The screening is the energy as a share of the bare nuclei's repulsion. The spin is the excess of electrons with one spin over those with the other, or 2S. Where S² is well over S(S + 1), the determinant mixes several spin states, and its spin needn't be the true ground state's. Other methods' spins are given where their lowest configuration's differs. A dipole is positive if the second atom's end is. The next configuration's energy is over the lowest's, and is given only where one that was run lies within 1 eV. It has to differ in its numbers of σ, π, δ or φ electrons, or of doubly filled orbitals.", "values": [{"distance_Å": 0.25, "screening": 0.178, "electrons": "28 σ, 29 π, 12 δ, 4 φ", "spin": 1, "S²": 0.79, "highest_filled_level_eV": -3.28, "dipole_D": 1.37, "starts_tried": 18}, {"distance_Å": 0.3, "screening": 0.139, "electrons": "29 σ, 31 π, 12 δ, 1 φ", "spin": 3, "S²": 3.79, "highest_filled_level_eV": -3.88, "dipole_D": 0.64, "next_configuration_eV": 0.99, "starts_tried": 15}, {"distance_Å": 0.35, "screening": 0.109, "electrons": "29 σ, 32 π, 12 δ", "spin": 1, "S²": 0.76, "highest_filled_level_eV": -4.65, "dipole_D": 1.16, "starts_tried": 7}, {"distance_Å": 0.4, "screening": 0.0877, "electrons": "29 σ, 32 π, 12 δ", "spin": 1, "S²": 0.76, "highest_filled_level_eV": -4.23, "dipole_D": 1.3, "starts_tried": 11}, {"distance_Å": 0.45, "screening": 0.0719, "electrons": "29 σ, 32 π, 12 δ", "spin": 1, "S²": 0.76, "highest_filled_level_eV": -4.29, "dipole_D": -4.86, "starts_tried": 8}, {"distance_Å": 0.5, "screening": 0.0599, "electrons": "30 σ, 31 π, 12 δ", "spin": 1, "S²": 0.76, "highest_filled_level_eV": -4.25, "dipole_D": -5.59, "starts_tried": 11}, {"distance_Å": 0.6, "screening": 0.0411, "electrons": "30 σ, 31 π, 12 δ", "spin": 1, "S²": 0.76, "highest_filled_level_eV": -3.28, "dipole_D": -3.77, "starts_tried": 12}, {"distance_Å": 0.7, "screening": 0.0287, "electrons": "30 σ, 31 π, 12 δ", "spin": 1, "S²": 0.76, "highest_filled_level_eV": -3.55, "dipole_D": -2.0, "starts_tried": 11}, {"distance_Å": 0.8, "screening": 0.021, "electrons": "30 σ, 32 π, 11 δ", "spin": 1, "S²": 0.75, "highest_filled_level_eV": -4.77, "dipole_D": -2.52, "next_configuration_eV": 0.27, "starts_tried": 11}, {"distance_Å": 0.9, "screening": 0.0159, "electrons": "30 σ, 32 π, 11 δ", "spin": 1, "S²": 0.75, "highest_filled_level_eV": -3.94, "dipole_D": -2.8, "starts_tried": 14}, {"distance_Å": 1.0, "screening": 0.0122, "electrons": "30 σ, 32 π, 11 δ", "spin": 1, "S²": 0.75, "highest_filled_level_eV": -2.74, "dipole_D": -2.76, "next_configuration_eV": 0.73, "starts_tried": 17}, {"distance_Å": 1.1, "screening": 0.00927, "electrons": "31 σ, 32 π, 10 δ", "spin": 3, "S²": 3.76, "highest_filled_level_eV": -3.3, "dipole_D": -0.2, "next_configuration_eV": 0.37, "starts_tried": 17}, {"distance_Å": 1.2, "screening": 0.00695, "electrons": "31 σ, 32 π, 10 δ", "spin": 3, "S²": 3.76, "highest_filled_level_eV": -3.22, "dipole_D": -0.84, "next_configuration_eV": 0.77, "starts_tried": 18}, {"distance_Å": 1.3, "screening": 0.00525, "electrons": "32 σ, 32 π, 9 δ", "spin": 1, "S²": 0.79, "highest_filled_level_eV": -3.24, "dipole_D": -0.04, "spin_in_other_methods": {"Hartree–Fock": 3}, "next_configuration_eV": 0.04, "starts_tried": 21}, {"distance_Å": 1.4, "screening": 0.00399, "electrons": "32 σ, 32 π, 9 δ", "spin": 1, "S²": 0.87, "highest_filled_level_eV": -3.03, "dipole_D": -0.45, "next_configuration_eV": 0.41, "starts_tried": 20}, {"distance_Å": 1.5, "screening": 0.00301, "electrons": "33 σ, 32 π, 8 δ", "spin": 1, "S²": 0.75, "highest_filled_level_eV": -3.15, "dipole_D": -1.37, "next_configuration_eV": 0.53, "starts_tried": 15}, {"distance_Å": 1.6, "screening": 0.00222, "electrons": "33 σ, 32 π, 8 δ", "spin": 1, "S²": 0.75, "highest_filled_level_eV": -3.19, "dipole_D": -2.55, "starts_tried": 14}, {"distance_Å": 1.8, "screening": 0.00108, "electrons": "33 σ, 32 π, 8 δ", "spin": 1, "S²": 0.75, "highest_filled_level_eV": -3.14, "dipole_D": -3.21, "starts_tried": 9}, {"distance_Å": 2.0, "screening": 0.000334, "electrons": "33 σ, 32 π, 8 δ", "spin": 1, "S²": 0.75, "highest_filled_level_eV": -3.24, "dipole_D": -2.66, "starts_tried": 8}, {"distance_Å": 2.2, "screening": -0.000133, "electrons": "33 σ, 32 π, 8 δ", "spin": 1, "S²": 0.75, "highest_filled_level_eV": -3.4, "dipole_D": -2.46, "starts_tried": 8}, {"distance_Å": 2.4, "screening": -0.000415, "electrons": "33 σ, 32 π, 8 δ", "spin": 1, "S²": 0.75, "highest_filled_level_eV": -3.57, "dipole_D": -2.75, "starts_tried": 8}]}, "convergence_with_the_basis": [{"distance_Å": 0.4, "r²SCAN_eV": {"double_zeta": 3388.6, "triple_zeta": 3348.0, "quadruple_zeta": 3340.7}, "triple_over_quadruple_in_%": 0.2}, {"distance_Å": 0.9, "r²SCAN_eV": {"double_zeta": 276.7, "triple_zeta": 269.2, "quadruple_zeta": 268.3}, "triple_over_quadruple_in_%": 0.3}, {"distance_Å": 1.5, "r²SCAN_eV": {"double_zeta": 31.23, "triple_zeta": 30.63, "quadruple_zeta": 30.49}, "triple_over_quadruple_in_%": 0.4}, {"distance_Å": 2.0, "r²SCAN_eV": {"double_zeta": 2.685, "triple_zeta": 2.551, "quadruple_zeta": 2.527}, "triple_over_quadruple_in_%": 0.9}], "against_VASP": {"about": "How close VASP's PAW files can come. These are other runs than those above: r²SCAN without spin and with Fermi smearing of 0.3 eV, for the pair and its atoms, so that both codes treat spin and occupations alike. The values are free energies. VASP had its PBE-made files, a cubic box of 11 Å and the stated cutoff. Its error is against PySCF with all electrons, and includes those of its frozen cores, its overlapping spheres, its cutoff and its box, and that of PySCF's basis. The box's reached 3.5% in tests with Cs, at 3 eV. VASP's error is given as a percentage only where the all-electron repulsion is over 3 eV. A null is a run that didn't converge or finish, as VASP's may not where its spheres overlap far.", "values": [{"distance_Å": 0.9, "all_electrons_eV": 269.6, "VASP_eV": {"Ca_pv and I at 400 eV": 51.86, "Ca_sv and I at 400 eV": 118.0, "Ca_sv_GW and I_sv_GW at 900 eV": 284.9}, "error_in_%": {"Ca_pv and I at 400 eV": -80.8, "Ca_sv and I at 400 eV": -56.2, "Ca_sv_GW and I_sv_GW at 900 eV": 5.7}}, {"distance_Å": 1.0, "all_electrons_eV": 186.1, "VASP_eV": {"Ca_pv and I at 400 eV": 35.13, "Ca_sv and I at 400 eV": 84.04, "Ca_sv_GW and I_sv_GW at 900 eV": 187.9}, "error_in_%": {"Ca_pv and I at 400 eV": -81.1, "Ca_sv and I at 400 eV": -54.8, "Ca_sv_GW and I_sv_GW at 900 eV": 1.0}}, {"distance_Å": 1.1, "all_electrons_eV": 129.2, "VASP_eV": {"Ca_pv and I at 400 eV": 27.69, "Ca_sv and I at 400 eV": 64.2, "Ca_sv_GW and I_sv_GW at 900 eV": 126.5}, "error_in_%": {"Ca_pv and I at 400 eV": -78.6, "Ca_sv and I at 400 eV": -50.3, "Ca_sv_GW and I_sv_GW at 900 eV": -2.1}}, {"distance_Å": 1.2, "all_electrons_eV": 89.38, "VASP_eV": {"Ca_pv and I at 400 eV": 24.92, "Ca_sv and I at 400 eV": 51.92, "Ca_sv_GW and I_sv_GW at 900 eV": 86.96}, "error_in_%": {"Ca_pv and I at 400 eV": -72.1, "Ca_sv and I at 400 eV": -41.9, "Ca_sv_GW and I_sv_GW at 900 eV": -2.7}}, {"distance_Å": 1.3, "all_electrons_eV": 61.98, "VASP_eV": {"Ca_pv and I at 400 eV": 23.88, "Ca_sv and I at 400 eV": 42.95, "Ca_sv_GW and I_sv_GW at 900 eV": 60.99}, "error_in_%": {"Ca_pv and I at 400 eV": -61.5, "Ca_sv and I at 400 eV": -30.7, "Ca_sv_GW and I_sv_GW at 900 eV": -1.6}}, {"distance_Å": 1.4, "all_electrons_eV": 43.69, "VASP_eV": {"Ca_pv and I at 400 eV": 22.83, "Ca_sv and I at 400 eV": 34.9, "Ca_sv_GW and I_sv_GW at 900 eV": 43.37}, "error_in_%": {"Ca_pv and I at 400 eV": -47.7, "Ca_sv and I at 400 eV": -20.1, "Ca_sv_GW and I_sv_GW at 900 eV": -0.7}}, {"distance_Å": 1.5, "all_electrons_eV": 30.96, "VASP_eV": {"Ca_pv and I at 400 eV": 20.96, "Ca_sv and I at 400 eV": 27.25, "Ca_sv_GW and I_sv_GW at 900 eV": 30.78}, "error_in_%": {"Ca_pv and I at 400 eV": -32.3, "Ca_sv and I at 400 eV": -12.0, "Ca_sv_GW and I_sv_GW at 900 eV": -0.6}}, {"distance_Å": 1.6, "all_electrons_eV": 21.59, "VASP_eV": {"Ca_pv and I at 400 eV": 17.79, "Ca_sv and I at 400 eV": 20.31, "Ca_sv_GW and I_sv_GW at 900 eV": 21.47}, "error_in_%": {"Ca_pv and I at 400 eV": -17.6, "Ca_sv and I at 400 eV": -5.9, "Ca_sv_GW and I_sv_GW at 900 eV": -0.6}}, {"distance_Å": 1.8, "all_electrons_eV": 9.494, "VASP_eV": {"Ca_pv and I at 400 eV": 9.352, "Ca_sv and I at 400 eV": 9.503, "Ca_sv_GW and I_sv_GW at 900 eV": 9.402}, "error_in_%": {"Ca_pv and I at 400 eV": -1.5, "Ca_sv and I at 400 eV": 0.1, "Ca_sv_GW and I_sv_GW at 900 eV": -1.0}}, {"distance_Å": 2.0, "all_electrons_eV": 2.909, "VASP_eV": {"Ca_pv and I at 400 eV": 3.106, "Ca_sv and I at 400 eV": 2.973, "Ca_sv_GW and I_sv_GW at 900 eV": 2.844}}, {"distance_Å": 2.2, "all_electrons_eV": -0.557, "VASP_eV": {"Ca_pv and I at 400 eV": -0.401, "Ca_sv and I at 400 eV": -0.515, "Ca_sv_GW and I_sv_GW at 900 eV": -0.6}}]}, "notes_on_the_results": {"doubts": ["CCSD(T) gave no result at 0.25 Å, as it or its Hartree–Fock run didn't converge, or its frozen orbitals had no gap above them in the smaller basis."]}, "run_times": ["a free atom's levels in PySCF, in r²SCAN and then Hartree–Fock, to choose its frozen core, 2 runs (1 atoms): 3 to 10 s each on 16 vCPUs (AMD EPYC).", "all-electron runs of a free atom in PySCF: a search of its configurations in r²SCAN, and then LDA, PBE0, ωB97M-V, Hartree–Fock, MP2 and CCSD(T), 2 runs (1 atoms): 25 to 36 s each on 16 vCPUs (AMD EPYC, Intel Xeon).", "all-electron runs of the pair at each distance in PySCF: a search of its configurations in r²SCAN, and then LDA, PBE0, ωB97M-V, Hartree–Fock, MP2 and CCSD(T) (2 atoms): 3,211 s on 32 vCPUs (AMD EPYC).", "a search of the pair's configurations, in all-electron Hartree–Fock in PySCF (2 atoms): 997 s on 16 vCPUs (AMD EPYC).", "a wider search of the pair's configurations, in all-electron r²SCAN in PySCF (2 atoms): 318 s on 32 vCPUs (AMD EPYC).", "all-electron r²SCAN single points without spin in PySCF, of the pair and its atoms (2 atoms): 157 s on 16 vCPUs (Intel Xeon)."]}